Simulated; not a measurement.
{"material": "amorphous Y₀.₈Al₀.₂O₁.₅ on Si", "family": "amorphous insulators on silicon, germanium and other cubic channels", "design": {"channel": "Si", "host": "Y", "guest": "Al", "share": 0.2, "nitrogen": 0}, "what": "one periodic stack of amorphous Y₀.₈Al₀.₂O₁.₅ and Si(001), with two interfaces", "formula": "Al9Y37O85Si88", "method": "A stack is periodic, with two abrupt interfaces on Si(001), and has no native oxide, interlayer, hydrogen or fixed charge. The insulator has just enough extra anions to take the electrons of the faces' cut bonds. The insulator was melted and quenched between the faces by the learned potential PET-MAD, with every mass set to 25 u, under restraints that keep the channel whole, its back bonds free of anions, the anions apart and the film unpolarised. Then r²SCAN relaxed it for up to about eight steps at one k-point, with the channel's inner planes held, and lined up the two sides by the potentials at their atoms. The insulator's edges are medians over 6 cells of the glass alone, which PET-MAD quenched and r²SCAN relaxed. They are from PBE0 with 1/ε∞ of exact exchange, in one snapshot of PET-MAD's zero-point and 300 K vibrations. The channel's edges are HSE06's at r²SCAN's lattice, with the valence edge raised as spin–orbit coupling raises r²SCAN's. The code is our DFT code, but for the channel's lattice and spin–orbit shift and the glass's ε∞, which are VASP's.", "check_against_measurements": {"summary": "This method failed its check, against internal photoemission from one group on 12 channels and photoemission from seven groups on silicon. Between channels, a change in the insulator's conduction edge over the channel's valence edge was 0.68 eV off (root mean square), where 0.5 was allowed and predicting no change gives 0.70. A change of insulator was 0.69 eV off for electrons, against 0.64, and 0.87 for holes, against 0.92. Without silica, both were about twice as far off as predicting no change. Against internal photoemission, the conduction edges of insulators other than silica lay 0.5 eV too low on silicon, on average, and 0.5 eV too high on germanium. Barriers for holes were 0.7 eV too high on average, and Al₂O₃'s and HfO₂'s on silicon 0.9 to 2.3 eV too high. Nine of the alloy channels weren't compared, SiGe among them. The channel's gap, which the barrier for electrons subtracts, is unchecked, as are the density, the permittivity and the bonds.", "properties": {}}, "caveats": ["The potential feels no long-range field, and it sets where the ions near the interface end up, and so the interface's dipole. Melting eight pairs again in r²SCAN moved their mean barriers by up to 0.7 eV, and the standard errors leave that out.", "A stack has a gap if r²SCAN gives it over 0.3 eV at its one k-point. The others are averaged in, and the mean is unsound if they are the majority.", "By our own rule, a cell is partly crystallised if its cations' strongest Bragg peak is over half a perfect crystal's. Glassy ones have 0.15 to 0.4 of it, and some lie between.", "The hybrid's gaps of these glasses can miss those of real films by about 2 eV either way. Silica's is 9.9 eV against a measured 8.9 (Afanas'ev and Stesmans, 2000)."], "against_photoemission": "This very pair wasn't compared. In the check's Y₂O₃ on Si, the insulator's conduction edge over the channel's valence edge is 0.13 eV below the median of 2 series of measurements (whose values span 0.4 eV), and the barrier for holes is 0.14 eV below the median of 2 series of measurements (whose values span 0.8 eV). This design may miss by another amount.", "this_stack": {"electron_barrier_ev": 1.933, "hole_barrier_ev": 3.045, "r2scan_gap_at_one_k_point_ev": 1.134}, "mean_of_all_stacks": {"electron_barrier_ev": 2.044, "hole_barrier_ev": 2.935, "percent_with_a_gap": 80.0}, "partly_crystallised": false, "strongest_bragg_peak_of_the_cations": 0.171, "mean_atom_of_the_channel_faces": {"bonds_to_insulator_anions": 2.0, "bonds_to_insulator_cations": 0.0, "bonds_along_the_face": 0.0, "share_with_under_four_bonds": 0.0}, "largest_force_left_ev_angstrom": 0.094, "quench_ps": 14.1, "structure_from_learned_potential": {"lattice_angstrom": [[10.88, 0.0, 0.0], [0.0, 10.88, 0.0], [0.0, 0.0, 32.381]], "sites_fractional": [["Si", 0.9858, 0.9765, 0.4196], ["Si", 0.2735, 0.2719, 0.4211], ["Si", 0.0202, 0.5199, 0.4188], ["Si", 0.2345, 0.7168, 0.4222], ["Si", 0.5245, 0.0223, 0.4209], ["Si", 0.739, 0.2209, 0.4223], ["Si", 0.4877, 0.4729, 0.422], ["Si", 0.7862, 0.7628, 0.421], ["Si", 0.1281, 0.3744, 0.3788], ["Si", 0.3789, 0.126, 0.379], ["Si", 0.1317, 0.868, 0.3802], ["Si", 0.3788, 0.6163, 0.3798], ["Si", 0.6312, 0.3686, 0.3797], ["Si", 0.8772, 0.118, 0.3783], ["Si", 0.6294, 0.8692, 0.3822], ["Si", 0.8825, 0.6257, 0.3757], ["Si", 0.0002, 0.2491, 0.3371], ["Si", 0.251, 0.9994, 0.3377], ["Si", 0.0051, 0.7531, 0.3351], ["Si", 0.2515, 0.4992, 0.3359], ["Si", 0.5021, 0.2507, 0.3361], ["Si", 0.7477, 0.9966, 0.3367], ["Si", 0.5006, 0.7488, 0.3384], ["Si", 0.7503, 0.499, 0.3367], ["Si", 0.125, 0.125, 0.294], ["Si", 0.375, 0.375, 0.294], ["Si", 0.125, 0.625, 0.294], ["Si", 0.375, 0.875, 0.294], ["Si", 0.625, 0.125, 0.294], ["Si", 0.875, 0.375, 0.294], ["Si", 0.625, 0.625, 0.294], ["Si", 0.875, 0.875, 0.294], ["Si", 0.0, 0.0, 0.252], ["Si", 0.25, 0.25, 0.252], ["Si", 0.0, 0.5, 0.252], ["Si", 0.25, 0.75, 0.252], ["Si", 0.5, 0.0, 0.252], ["Si", 0.75, 0.25, 0.252], ["Si", 0.5, 0.5, 0.252], ["Si", 0.75, 0.75, 0.252], ["Si", 0.125, 0.375, 0.21], ["Si", 0.375, 0.125, 0.21], ["Si", 0.125, 0.875, 0.21], ["Si", 0.375, 0.625, 0.21], ["Si", 0.625, 0.375, 0.21], ["Si", 0.875, 0.125, 0.21], ["Si", 0.625, 0.875, 0.21], ["Si", 0.875, 0.625, 0.21], ["Si", 0.0, 0.25, 0.168], ["Si", 0.25, 0.0, 0.168], ["Si", 0.0, 0.75, 0.168], ["Si", 0.25, 0.5, 0.168], ["Si", 0.5, 0.25, 0.168], ["Si", 0.75, 0.0, 0.168], ["Si", 0.5, 0.75, 0.168], ["Si", 0.75, 0.5, 0.168], ["Si", 0.125, 0.125, 0.126], ["Si", 0.375, 0.375, 0.126], ["Si", 0.125, 0.625, 0.126], ["Si", 0.375, 0.875, 0.126], ["Si", 0.625, 0.125, 0.126], ["Si", 0.875, 0.375, 0.126], ["Si", 0.625, 0.625, 0.126], ["Si", 0.875, 0.875, 0.126], ["Si", 0.9935, 0.0064, 0.086], ["Si", 0.253, 0.2505, 0.0822], ["Si", 0.0003, 0.5, 0.0818], ["Si", 0.2494, 0.7509, 0.0835], ["Si", 0.4981, 0.0042, 0.0819], ["Si", 0.7472, 0.2535, 0.0827], ["Si", 0.4943, 0.5066, 0.0841], ["Si", 0.7508, 0.7497, 0.0839], ["Si", 0.1278, 0.3753, 0.0394], ["Si", 0.3818, 0.1339, 0.0362], ["Si", 0.1229, 0.886, 0.0465], ["Si", 0.3708, 0.6286, 0.0391], ["Si", 0.6239, 0.3881, 0.0425], ["Si", 0.8712, 0.1255, 0.0414], ["Si", 0.6258, 0.8753, 0.0424], ["Si", 0.8813, 0.6336, 0.0395], ["Si", 0.0179, 0.2267, 0.0007], ["Si", 0.2262, 0.0195, 0.002], ["Si", 0.9889, 0.7895, 0.0008], ["Si", 0.2626, 0.4883, 0.9951], ["Si", 0.4861, 0.2958, 0.9958], ["Si", 0.766, 0.9801, 0.9998], ["Si", 0.5171, 0.7397, 0.9988], ["Si", 0.7269, 0.5338, 0.0007], ["O", 0.9955, 0.1693, 0.879], ["Y", 0.3268, 0.95, 0.6009], ["Y", 0.4293, 0.3213, 0.5837], ["O", 0.2971, 0.7567, 0.465], ["Y", 0.0814, 0.9607, 0.5234], ["Y", 0.9961, 0.5002, 0.7688], ["O", 0.7663, 0.9747, 0.6183], ["O", 0.9382, 0.844, 0.5414], ["O", 0.9939, 0.9231, 0.8919], ["Al", 0.9257, 0.2857, 0.9074], ["Y", 0.1419, 0.323, 0.8499], ["O", 0.9538, 0.4603, 0.4588], ["O", 0.6976, 0.0208, 0.9579], ["O", 0.6303, 0.1225, 0.435], ["O", 0.6921, 0.9188, 0.8589], ["O", 0.7364, 0.4888, 0.7231], ["O", 0.5897, 0.9327, 0.6925], ["O", 0.3029, 0.951, 0.5301], ["O", 0.6212, 0.6343, 0.9875], ["Y", 0.9965, 0.5733, 0.9274], ["Y", 0.9452, 0.8478, 0.6101], ["O", 0.4241, 0.316, 0.6476], ["Y", 0.7735, 0.7449, 0.5304], ["Y", 0.0832, 0.2077, 0.5867], ["O", 0.2584, 0.9469, 0.9597], ["O", 0.533, 0.2, 0.5392], ["O", 0.9238, 0.8188, 0.8201], ["O", 0.2138, 0.2061, 0.7994], ["Y", 0.5782, 0.0624, 0.8171], ["O", 0.6971, 0.7191, 0.6945], ["Y", 0.4353, 0.2584, 0.8889], ["O", 0.3846, 0.6647, 0.881], ["O", 0.3405, 0.2435, 0.7324], ["O", 0.168, 0.4881, 0.8016], ["Y", 0.2492, 0.6588, 0.8255], ["O", 0.0682, 0.3681, 0.5405], ["Y", 0.2652, 0.7585, 0.9251], ["O", 0.9534, 0.2813, 0.9601], ["O", 0.2216, 0.2261, 0.4662], ["O", 0.9226, 0.3328, 0.7983], ["Y", 0.4363, 0.8264, 0.5042], ["O", 0.2807, 0.5791, 0.6535], ["O", 0.7656, 0.7302, 0.5992], ["Y", 0.6577, 0.0499, 0.5629], ["Al", 0.8178, 0.614, 0.7021], ["O", 0.0033, 0.4154, 0.8892], ["O", 0.7614, 0.5375, 0.5389], ["Y", 0.2523, 0.9821, 0.8056], ["O", 0.4507, 0.5653, 0.8088], ["O", 0.7559, 0.6868, 0.4631], ["O", 0.1722, 0.0197, 0.74], ["O", 0.1231, 0.6204, 0.434], ["O", 0.0873, 0.4756, 0.7114], ["O", 0.4588, 0.9873, 0.4648], ["O", 0.0428, 0.0417, 0.4601], ["Y", 0.595, 0.3732, 0.6825], ["Y", 0.5913, 0.5951, 0.7575], ["O", 0.7696, 0.4764, 0.9559], ["Y", 0.3677, 0.1352, 0.5073], ["O", 0.9641, 0.1536, 0.6419], ["O", 0.3067, 0.0286, 0.6608], ["O", 0.9798, 0.0587, 0.7905], ["O", 0.2495, 0.2028, 0.8919], ["Al", 0.89, 0.1867, 0.774], ["Y", 0.882, 0.0229, 0.8479], ["O", 0.2502, 0.9105, 0.8714], ["O", 0.1172, 0.68, 0.8788], ["O", 0.4219, 0.7624, 0.6053], ["Al", 0.9906, 0.7789, 0.8696], ["Y", 0.0885, 0.6482, 0.6715], ["O", 0.5198, 0.9991, 0.6026], ["O", 0.7584, 0.3439, 0.6401], ["O", 0.5589, 0.5451, 0.6284], ["Y", 0.3822, 0.3689, 0.7857], ["O", 0.5586, 0.2865, 0.9504], ["Y", 0.5794, 0.9347, 0.9151], ["O", 0.7981, 0.2739, 0.4652], ["Al", 0.1946, 0.1801, 0.7459], ["Al", 0.6906, 0.8537, 0.726], ["O", 0.4983, 0.0726, 0.8789], ["Y", 0.9997, 0.8732, 0.7537], ["Y", 0.2661, 0.3851, 0.6823], ["O", 0.3373, 0.4118, 0.8581], ["O", 0.7584, 0.1537, 0.8073], ["Y", 0.7479, 0.7319, 0.8334], ["O", 0.8709, 0.6816, 0.8877], ["O", 0.6221, 0.8753, 0.5297], ["O", 0.5748, 0.4514, 0.8867], ["O", 0.3503, 0.5085, 0.5752], ["O", 0.8762, 0.8822, 0.9881], ["O", 0.4625, 0.4613, 0.7298], ["O", 0.5305, 0.2702, 0.8215], ["Y", 0.6126, 0.8287, 0.6322], ["O", 0.0636, 0.6764, 0.605], ["O", 0.1138, 0.9813, 0.596], ["Y", 0.9526, 0.3383, 0.6735], ["O", 0.0616, 0.7467, 0.9601], ["O", 0.6497, 0.7916, 0.7745], ["O", 0.7201, 0.5461, 0.809], ["O", 0.1226, 0.2345, 0.7015], ["O", 0.8825, 0.8729, 0.435], ["O", 0.3833, 0.3685, 0.4345], ["Y", 0.1476, 0.5117, 0.5793], ["Y", 0.7701, 0.0924, 0.6781], ["O", 0.8968, 0.5611, 0.6584], ["O", 0.8705, 0.2166, 0.722], ["Y", 0.1134, 0.0394, 0.6723], ["O", 0.6061, 0.1847, 0.701], ["O", 0.2058, 0.5517, 0.9544], ["O", 0.7688, 0.3, 0.8939], ["O", 0.9337, 0.6725, 0.7362], ["O", 0.4309, 0.0108, 0.7769], ["O", 0.4703, 0.7989, 0.9552], ["O", 0.0381, 0.8489, 0.6778], ["O", 0.3697, 0.3853, 0.9825], ["Y", 0.7492, 0.4789, 0.4769], ["Al", 0.4513, 0.53, 0.8629], ["O", 0.1765, 0.8018, 0.7877], ["Y", 0.7517, 0.5259, 0.6076], ["Y", 0.7233, 0.3548, 0.8282], ["Y", 0.4445, 0.0727, 0.7083], ["O", 0.9884, 0.1305, 0.5343], ["O", 0.284, 0.1924, 0.5663], ["Y", 0.1462, 0.044, 0.9099], ["Y", 0.0141, 0.2643, 0.486], ["Al", 0.6692, 0.3869, 0.9254], ["O", 0.8216, 0.9465, 0.7256], ["Al", 0.4058, 0.6026, 0.6177], ["O", 0.1198, 0.1205, 0.9837], ["O", 0.1183, 0.3771, 0.6276], ["O", 0.5552, 0.5165, 0.4636]]}, "structure_after_r2scan": {"lattice_angstrom": [[10.88, 0.0, 0.0], [0.0, 10.88, 0.0], [0.0, 0.0, 32.381]], "sites_fractional": [["Si", 0.9859, 0.9755, 0.4195], ["Si", 0.2713, 0.2743, 0.4209], ["Si", 0.0189, 0.5196, 0.4184], ["Si", 0.232, 0.7166, 0.4203], ["Si", 0.5211, 0.0265, 0.4203], ["Si", 0.7379, 0.2215, 0.4212], ["Si", 0.487, 0.4723, 0.4206], ["Si", 0.7849, 0.7635, 0.4212], ["Si", 0.1262, 0.3743, 0.3785], ["Si", 0.3755, 0.1276, 0.3788], ["Si", 0.1305, 0.8685, 0.3796], ["Si", 0.3779, 0.6162, 0.3791], ["Si", 0.6308, 0.3685, 0.3789], ["Si", 0.8774, 0.1174, 0.3783], ["Si", 0.6268, 0.8698, 0.383], ["Si", 0.8805, 0.6261, 0.3758], ["Si", 0.9993, 0.2483, 0.3368], ["Si", 0.2502, 0.9992, 0.3372], ["Si", 0.0042, 0.7527, 0.3349], ["Si", 0.2507, 0.4988, 0.3356], ["Si", 0.5011, 0.2502, 0.3358], ["Si", 0.7469, 0.9959, 0.3369], ["Si", 0.5004, 0.749, 0.3381], ["Si", 0.75, 0.4992, 0.3364], ["Si", 0.125, 0.125, 0.294], ["Si", 0.375, 0.375, 0.294], ["Si", 0.125, 0.625, 0.294], ["Si", 0.375, 0.875, 0.294], ["Si", 0.625, 0.125, 0.294], ["Si", 0.875, 0.375, 0.294], ["Si", 0.625, 0.625, 0.294], ["Si", 0.875, 0.875, 0.294], ["Si", 0.0, 0.0, 0.252], ["Si", 0.25, 0.25, 0.252], ["Si", 0.0, 0.5, 0.252], ["Si", 0.25, 0.75, 0.252], ["Si", 0.5, 0.0, 0.252], ["Si", 0.75, 0.25, 0.252], ["Si", 0.5, 0.5, 0.252], ["Si", 0.75, 0.75, 0.252], ["Si", 0.125, 0.375, 0.21], ["Si", 0.375, 0.125, 0.21], ["Si", 0.125, 0.875, 0.21], ["Si", 0.375, 0.625, 0.21], ["Si", 0.625, 0.375, 0.21], ["Si", 0.875, 0.125, 0.21], ["Si", 0.625, 0.875, 0.21], ["Si", 0.875, 0.625, 0.21], ["Si", 0.0, 0.25, 0.168], ["Si", 0.25, 0.0, 0.168], ["Si", 0.0, 0.75, 0.168], ["Si", 0.25, 0.5, 0.168], ["Si", 0.5, 0.25, 0.168], ["Si", 0.75, 0.0, 0.168], ["Si", 0.5, 0.75, 0.168], ["Si", 0.75, 0.5, 0.168], ["Si", 0.125, 0.125, 0.126], ["Si", 0.375, 0.375, 0.126], ["Si", 0.125, 0.625, 0.126], ["Si", 0.375, 0.875, 0.126], ["Si", 0.625, 0.125, 0.126], ["Si", 0.875, 0.375, 0.126], ["Si", 0.625, 0.625, 0.126], ["Si", 0.875, 0.875, 0.126], ["Si", 0.9934, 0.0057, 0.0861], ["Si", 0.2525, 0.2502, 0.0824], ["Si", 0.9996, 0.4997, 0.0821], ["Si", 0.2491, 0.7505, 0.0838], ["Si", 0.4984, 0.0035, 0.082], ["Si", 0.7471, 0.2529, 0.0832], ["Si", 0.4938, 0.5065, 0.0842], ["Si", 0.7503, 0.7494, 0.0837], ["Si", 0.1259, 0.374, 0.04], ["Si", 0.3802, 0.132, 0.0364], ["Si", 0.1213, 0.883, 0.0467], ["Si", 0.3688, 0.6276, 0.0392], ["Si", 0.6229, 0.3864, 0.0429], ["Si", 0.8698, 0.1246, 0.0417], ["Si", 0.6245, 0.8746, 0.0421], ["Si", 0.8797, 0.6311, 0.0392], ["Si", 0.0168, 0.2251, 0.0014], ["Si", 0.224, 0.017, 0.0026], ["Si", 0.987, 0.7874, 0.0009], ["Si", 0.2602, 0.4861, 0.996], ["Si", 0.4826, 0.2951, 0.9973], ["Si", 0.7665, 0.9789, 1.0], ["Si", 0.5156, 0.7368, 0.9992], ["Si", 0.7239, 0.5317, 0.0009], ["O", 0.9864, 0.1623, 0.8804], ["Y", 0.3173, 0.932, 0.6033], ["Y", 0.4193, 0.3162, 0.5862], ["O", 0.2937, 0.7606, 0.463], ["Y", 0.0723, 0.9548, 0.5243], ["Y", 0.9841, 0.4929, 0.7708], ["O", 0.7557, 0.9658, 0.6199], ["O", 0.9274, 0.8395, 0.5432], ["O", 0.9894, 0.9157, 0.8916], ["Al", 0.9184, 0.2804, 0.9085], ["Y", 0.1321, 0.3159, 0.8507], ["O", 0.9535, 0.4601, 0.4587], ["O", 0.6997, 0.0209, 0.9577], ["O", 0.6283, 0.1248, 0.4342], ["O", 0.6821, 0.9129, 0.8602], ["O", 0.7284, 0.4793, 0.7237], ["O", 0.5788, 0.9235, 0.6949], ["O", 0.2969, 0.9485, 0.5317], ["O", 0.6195, 0.6325, 0.987], ["Y", 0.9908, 0.5667, 0.9288], ["Y", 0.9351, 0.8392, 0.6116], ["O", 0.4107, 0.3031, 0.65], ["Y", 0.7633, 0.7397, 0.5318], ["Y", 0.0699, 0.2009, 0.5876], ["O", 0.2554, 0.9441, 0.9601], ["O", 0.5208, 0.1923, 0.5425], ["O", 0.9129, 0.8096, 0.821], ["O", 0.2035, 0.1959, 0.8008], ["Y", 0.5677, 0.0577, 0.819], ["O", 0.6882, 0.7106, 0.6952], ["Y", 0.4256, 0.254, 0.8911], ["O", 0.3769, 0.6573, 0.8817], ["O", 0.329, 0.2345, 0.7337], ["O", 0.1582, 0.4794, 0.8024], ["Y", 0.2414, 0.6486, 0.8267], ["O", 0.0492, 0.3634, 0.5424], ["Y", 0.2594, 0.7537, 0.9259], ["O", 0.9514, 0.2796, 0.9609], ["O", 0.2171, 0.2309, 0.4662], ["O", 0.9152, 0.3235, 0.8001], ["Y", 0.4308, 0.8323, 0.5018], ["O", 0.2715, 0.568, 0.6576], ["O", 0.755, 0.7207, 0.6006], ["Y", 0.6451, 0.0428, 0.5657], ["Al", 0.8085, 0.6049, 0.7027], ["O", 0.9945, 0.4102, 0.8895], ["O", 0.7522, 0.5332, 0.5392], ["Y", 0.2431, 0.9732, 0.8071], ["O", 0.4446, 0.556, 0.8101], ["O", 0.7552, 0.6879, 0.4637], ["O", 0.1623, 0.0097, 0.7413], ["O", 0.1218, 0.6202, 0.4336], ["O", 0.0734, 0.465, 0.7131], ["O", 0.4533, 0.9948, 0.4645], ["O", 0.0436, 0.0376, 0.4605], ["Y", 0.5843, 0.3642, 0.6834], ["Y", 0.5851, 0.5847, 0.7593], ["O", 0.7647, 0.4719, 0.9561], ["Y", 0.3563, 0.1356, 0.5089], ["O", 0.9525, 0.1441, 0.6433], ["O", 0.2955, 0.0185, 0.6617], ["O", 0.9685, 0.0495, 0.7919], ["O", 0.2408, 0.1962, 0.8924], ["Al", 0.8798, 0.1784, 0.7756], ["Y", 0.8723, 0.0153, 0.8496], ["O", 0.2442, 0.9034, 0.8728], ["O", 0.1101, 0.6719, 0.8792], ["O", 0.4143, 0.7497, 0.6116], ["Al", 0.984, 0.7711, 0.87], ["Y", 0.0779, 0.6382, 0.6735], ["O", 0.5076, 0.987, 0.6046], ["O", 0.7478, 0.3341, 0.641], ["O", 0.5471, 0.5246, 0.6291], ["Y", 0.3733, 0.3603, 0.7871], ["O", 0.5537, 0.2809, 0.9518], ["Y", 0.5742, 0.9343, 0.9176], ["O", 0.7972, 0.2744, 0.4641], ["Al", 0.1844, 0.1701, 0.7475], ["Al", 0.6812, 0.8435, 0.7277], ["O", 0.4917, 0.0701, 0.881], ["Y", 0.9899, 0.8645, 0.7552], ["Y", 0.2524, 0.3735, 0.6841], ["O", 0.3283, 0.4057, 0.859], ["O", 0.7485, 0.1467, 0.8088], ["Y", 0.7378, 0.7238, 0.8359], ["O", 0.865, 0.6748, 0.8889], ["O", 0.6126, 0.8711, 0.5311], ["O", 0.5674, 0.4443, 0.8879], ["O", 0.3362, 0.5006, 0.5786], ["O", 0.877, 0.8822, 0.9875], ["O", 0.457, 0.4505, 0.7319], ["O", 0.522, 0.2643, 0.8229], ["Y", 0.6037, 0.8202, 0.6346], ["O", 0.0556, 0.6692, 0.6068], ["O", 0.1053, 0.9747, 0.5968], ["Y", 0.9404, 0.3291, 0.6752], ["O", 0.0581, 0.7433, 0.9598], ["O", 0.6423, 0.7803, 0.776], ["O", 0.7176, 0.5379, 0.8101], ["O", 0.1106, 0.2241, 0.7034], ["O", 0.8826, 0.8724, 0.4349], ["O", 0.3814, 0.3704, 0.4342], ["Y", 0.1344, 0.5027, 0.5806], ["Y", 0.7599, 0.0829, 0.68], ["O", 0.8861, 0.5518, 0.6588], ["O", 0.858, 0.2079, 0.7237], ["Y", 0.1026, 0.0308, 0.6735], ["O", 0.5953, 0.1754, 0.7018], ["O", 0.2004, 0.5469, 0.9552], ["O", 0.7614, 0.2928, 0.8952], ["O", 0.9254, 0.6639, 0.7363], ["O", 0.4214, 0.0054, 0.7786], ["O", 0.4666, 0.7945, 0.9555], ["O", 0.029, 0.8404, 0.6785], ["O", 0.3673, 0.3839, 0.9825], ["Y", 0.7482, 0.4788, 0.4765], ["Al", 0.4435, 0.5224, 0.8642], ["O", 0.1667, 0.7928, 0.7893], ["Y", 0.7418, 0.5158, 0.6078], ["Y", 0.716, 0.3469, 0.8301], ["Y", 0.4336, 0.0646, 0.7093], ["O", 0.9824, 0.1247, 0.534], ["O", 0.2689, 0.1989, 0.5658], ["Y", 0.1386, 0.0379, 0.911], ["Y", 0.009, 0.2619, 0.4862], ["Al", 0.6631, 0.3809, 0.9265], ["O", 0.8122, 0.9364, 0.7267], ["Al", 0.3947, 0.59, 0.6215], ["O", 0.1176, 0.1181, 0.9843], ["O", 0.1053, 0.3691, 0.6295], ["O", 0.5558, 0.5173, 0.4618]]}, "definitions": "The barrier for holes is the channel's valence edge less the insulator's, and that for electrons is the insulator's conduction edge less the channel's. By our own rule, the glass's valence edge passes over one filled level for every 20 anions, which in oxides usually puts it 0.2 to 0.7 eV under the highest, and with nitrogen can put it further. Its conduction edge passes over up to as many empty levels that are spread over fewer than ten atoms.", "run_times": ["r²SCAN and HSE06 on the channel's crystal in our DFT code (8 atoms): 26 s on 16 vCPUs (Intel Xeon).", "melt, quench and vibrations of the glass with PET-MAD, 6 runs (100 atoms): 1,628 to 1,835 s each on 4 vCPUs (AMD EPYC, Intel Xeon).", "r²SCAN relaxation of the glass in our DFT code, 6 runs (100 atoms): 88 to 340 s each on 16 vCPUs (AMD EPYC, Intel Xeon).", "levels of the glass in our DFT code, once with HSE06 and twice with dielectric-dependent PBE0, 6 runs (100 atoms): 212 to 380 s each on 16 vCPUs (AMD EPYC, Intel Xeon).", "melt and quench of the insulator on the channel with PET-MAD, 10 runs (219 atoms): 498 to 783 s each on 16 vCPUs (Intel Xeon).", "r²SCAN relaxation of the stack in our DFT code, 10 runs (219 atoms): 92 to 165 s each on 16 vCPUs (AMD EPYC, Intel Xeon)."]}